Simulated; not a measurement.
{"material": "amorphous Si₅₆Ge₃₆Ca₈ oxide", "nominal_atomic_percent": {"Ca": 2.74, "Ge": 12.33, "O": 65.75, "Si": 19.18}, "how_its_cells_were_made": "The learned potential PET-MAD-S 1.6 cooled 6 melts of about 99 atoms (starting temperature 3900 to 4400 K) at 87 to 98 K/ps, with its pressure corrected to DFT's, to 45% of their starting temperature, and then to 300 K in a few ps. VASP, in r²SCAN+rVV10 without spin, then relaxed each glass's atoms and volume at 0 K. Springs kept the hot anions from pairing. So fast a quench leaves more disorder than a real glass has, and the composition may really crystallise or unmix.", "cell": "Number 3 of 6. One cell's values scatter about the glass's.", "atoms_in_the_cell": {"Ca": 2, "Ge": 13, "O": 66, "Si": 19}, "structure": {"method": "A learned potential's quench, last relaxed in r²SCAN+rVV10 by our DFT code.", "cubic_cell_side_angstrom": 11.403, "positions_angstrom": {"Ca": [[2.29, 5.46, 5.09], [2.14, 5.1, 8.65]], "Ge": [[8.95, 10.52, 10.21], [1.23, 9.78, 6.55], [4.97, 4.38, 11.39], [4.62, 0.46, 2.52], [10.22, 4.53, 9.81], [6.54, 8.78, 9.76], [3.5, 7.92, 7.54], [3.72, 7.25, 10.61], [0.51, 8.55, 3.59], [3.4, 7.79, 2.43], [4.8, 9.55, 4.79], [1.84, 0.3, 0.87], [7.83, 5.36, 2.61]], "O": [[9.84, 5.48, 5.88], [5.41, 0.46, 9.83], [3.91, 8.84, 6.13], [0.9, 5.08, 6.8], [1.69, 7.81, 2.54], [8.29, 10.06, 3.94], [2.9, 0.23, 2.29], [4.02, 9.13, 3.29], [5.9, 9.65, 11.15], [5.82, 10.71, 3.26], [6.37, 8.93, 5.28], [4.3, 0.25, 7.5], [6.62, 4.52, 10.89], [11.31, 3.85, 1.49], [6.14, 9.82, 8.34], [2.34, 3.27, 0.81], [9.41, 2.1, 1.25], [10.04, 0.56, 6.17], [4.01, 5.53, 10.45], [3.42, 6.26, 7.16], [9.52, 11.23, 8.71], [10.88, 9.33, 2.41], [7.72, 6.24, 1.11], [5.41, 0.59, 0.99], [1.91, 8.67, 7.72], [7.81, 3.62, 2.64], [8.89, 5.55, 10.24], [7.74, 0.12, 10.99], [10.55, 2.99, 10.55], [9.29, 5.93, 3.32], [4.1, 11.16, 4.97], [10.11, 4.22, 8.13], [4.84, 4.66, 1.71], [0.16, 5.64, 10.04], [7.07, 0.55, 5.16], [8.71, 7.73, 5.15], [0.38, 1.25, 0.98], [4.36, 4.23, 4.41], [1.85, 4.5, 3.19], [3.9, 6.46, 3.45], [4.08, 7.78, 0.82], [4.88, 1.95, 3.39], [4.36, 8.12, 9.19], [4.47, 2.84, 10.87], [2.02, 7.29, 10.21], [6.8, 0.96, 7.68], [1.53, 5.78, 0.87], [8.36, 2.56, 6.24], [1.33, 10.05, 0.63], [9.6, 2.04, 3.95], [2.7, 0.94, 10.93], [3.32, 2.06, 5.66], [10.92, 3.06, 5.94], [1.27, 9.51, 4.8], [1.88, 11.4, 6.59], [6.41, 5.73, 3.55], [5.8, 2.68, 5.86], [6.57, 7.05, 10.2], [11.27, 7.84, 0.23], [8.47, 9.89, 6.62], [8.3, 8.95, 9.81], [10.19, 10.28, 11.4], [11.0, 9.73, 7.1], [7.65, 0.97, 2.62], [11.24, 7.2, 4.48], [2.16, 3.15, 9.51]], "Si": [[7.0, 1.71, 6.28], [6.12, 11.28, 11.15], [8.66, 2.24, 2.65], [4.91, 5.21, 3.22], [9.75, 2.04, 5.57], [10.84, 2.53, 0.69], [7.97, 9.15, 5.27], [7.28, 11.29, 3.72], [2.84, 2.58, 10.79], [9.75, 6.58, 4.73], [5.66, 11.39, 8.32], [11.26, 9.37, 0.8], [4.57, 2.67, 4.81], [9.74, 10.73, 7.18], [7.48, 5.89, 10.94], [10.84, 4.49, 6.7], [0.82, 6.65, 11.13], [3.36, 0.51, 6.22], [1.46, 4.34, 1.69]]}}, "density": {"method": "The volume that VASP's r²SCAN+rVV10 gave after the learned potential's quench.", "known_error": "It was 4% from the measured density (root mean square) in 45 oxide glasses and dense films.", "g_per_cm3": 2.93}, "thermal_conductivity": {"method": "Calculated by the harmonic theory of Allen and Feldman, in r²SCAN+rVV10 without spin, by our plane-wave PAW DFT code. That relaxed the cell's atoms again at its volume, to 0.003 eV/Å, and found its force constants by perturbation theory, at 500 eV and Γ. They were interpolated to 4×4×4 wavevectors, with the long-ranged forces of the Born charges. A mode's diffusivity sums its couplings to the others by the heat flux, and we gave that sum's delta function a Gaussian's standard deviation of 1.3 meV, which is four spacings of the lower half of the modes. The modes have Bose–Einstein statistics, and the structure is frozen at every temperature. Anharmonicity, the long free paths of sound waves, any electrons' heat and a film's interfaces are left out.", "known_error": "It usually reads low, and it failed its check on films. For about 55 bulk oxide glasses at room temperature, it gave a median 0.8 of the measured value, and 0.65 to 1.1 for eight in ten. About a quarter of those were measured as diffusivities, which we multiplied by our own heat capacities. For 19 oxide and nitride films the median was 0.8 too, but that range was 0.5 to 1.6, and it predicted the changes between one laboratory's films no better than assuming none. In–Zn and In–Ga–Zn oxides read 0.45 to 0.75, and no oxide of Hf or Zr could be checked. Other temperatures are nearly unchecked, and the cold values can be much lower still, as Si₃N₄'s was at 100 K.", "at_300_k_w_per_m_k": 0.716, "along_x_y_and_z_at_300_k_w_per_m_k": [0.696, 0.705, 0.747], "by_temperature_w_per_m_k": {"100 K": 0.427, "150 K": 0.549, "200 K": 0.625, "250 K": 0.677, "300 K": 0.716, "400 K": 0.77, "500 K": 0.804, "600 K": 0.827}}, "dielectric_response": {"method": "Perturbation theory in r²SCAN+rVV10 by our DFT code, on a shifted 2×2×2 mesh, with the ions' part from the harmonic modes at Γ. One soft mode can dominate that part in a cell.", "known_error": "These weren't themselves checked against measurements. In 356 oxide cells both constants were a median 2% above those of a method in VASP, whose static constant erred by about 25% against measured oxides. That one was 1.6 to 1.8 times too high for five of nine films with much La or Zr, and only 0.4 to 0.6 of the four highest measured constants, those of Nb₂O₅, SrTa₂O₆, LaLuO₃ and a bismuth borate.", "electronic_dielectric_constant": 2.42, "static_dielectric_constant": 5.48, "mean_born_charges_e": {"Ca": 2.38, "Ge": 3.32, "O": -1.66, "Si": 3.25}}, "run_times": ["r²SCAN+rVV10 relaxation, perturbation theory with a field and Allen–Feldman sums in our DFT code (100 atoms): 680 s on 16 vCPUs (AMD EPYC)."]}